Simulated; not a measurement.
{"formula": "CsGa2P5O16", "space_group": "Pc", "property": "orbital make-up of the electronic states", "method": {"name": "r²SCAN, with Löwdin's projections of the states", "program": "our DFT code", "known_error": "In our tests on 61 crystals, our DFT code and VASP agreed within 0.05 eV on a centre and 1 point on a share nine times in ten, but another choice of orbitals often changes a share by 10 to 60% of itself, and typically moves a centre by 0.1 eV, or by 0.3 for an early metal's d and 0.7 for a metal's p."}, "notes": ["Our DFT code projects the states on free atoms' orbitals, made orthogonal by Löwdin's method, and our own script averages over energy, so counts and shares are approximate.", "A shell's centre is the mean energy of the middle 80% of its filled states, over all its element's atoms, and its marks are the means around their 10% and 90% points. Its count includes its share of the bonds, so a formally empty shell has one too.", "What a shell has below the lowest energy that is counted, as in the 2s bands of N, O and F, is left out, so its count can be short.", "Energies are from the valence-band top, and states are counted down to −12 eV, or −17 for Cs 5p and Ga 4s. A shell may have gaps between its marks, so its centre is a mean and needn't be a level. Weight in a distant band can pull a mark far out, and the centre too.", "The shares of the highest filled and the lowest empty state are means over any states that are degenerate with them. Those within 0.3 eV can differ, since a flatter band nearby can outweigh that state.", "The empty d shell of Cs isn't projected on, so the other atoms' shares take in part of that weight.", "These states are calculated without spin–orbit coupling, which would split Cs 5p.", "The remaining notes are on the crystal's structure and ground state.", "The gap in r²SCAN is typically 20 to 30% too narrow, by our tests."], "caution": "Some of these results are doubtful; see the notes after them.", "values": {"filled_shells": {"Cs 5p": {"electrons_per_atom": 6.0, "centre_eV": -5.4, "lower_mark_eV": -5.8, "upper_mark_eV": -4.4}, "Ga 4s": {"electrons_per_atom": 0.5, "centre_eV": -7.57, "lower_mark_eV": -9.3, "upper_mark_eV": -4.1}, "Ga 4p": {"electrons_per_atom": 0.8, "centre_eV": -5.38, "lower_mark_eV": -7.3, "upper_mark_eV": -2.4}, "P 3p": {"electrons_per_atom": 1.1, "centre_eV": -5.69, "lower_mark_eV": -9.5, "upper_mark_eV": -2.2}, "O 2p": {"electrons_per_atom": 5.0, "centre_eV": -3.02, "lower_mark_eV": -7.3, "upper_mark_eV": -0.8}}, "shares_within_0.3_eV_of_the_valence_band_top_percent": {"O 2p": 98, "the rest": 2}, "shares_within_0.3_eV_of_the_conduction_band_bottom_percent": {"Ga 4s": 26, "O 2p": 7, "P 3p": 2, "Ga 4p": 1, "the rest": 64}, "shares_of_the_highest_filled_state_percent": {"O 2p": 99, "the rest": 1}, "shares_of_the_lowest_empty_state_percent": {"Ga 4s": 25, "O 2p": 5, "P 3p": 2, "the rest": 68}}, "structure": {"cell": {"a": 7.474, "b": 9.256, "c": 10.237, "beta": 112.39}, "sites": [["Cs", "2a", 0.0004, 0.1969, 0.0023], ["Ga", "2a", 0.0671, 0.3693, 0.6092], ["Ga", "2a", 0.6244, 0.1385, 0.2156], ["P", "2a", 0.3825, 0.1397, 0.6189], ["P", "2a", 0.4289, 0.2966, 0.875], ["P", "2a", 0.4807, 0.4551, 0.2356], ["P", "2a", 0.7175, 0.1271, 0.5475], ["P", "2a", 0.8783, 0.4152, 0.2754], ["O", "2a", 0.1825, 0.1997, 0.5532], ["O", "2a", 0.2121, 0.2985, 0.8097], ["O", "2a", 0.3086, 0.4813, 0.6211], ["O", "2a", 0.39, 0.0207, 0.1457], ["O", "2a", 0.4788, 0.2967, 0.2643], ["O", "2a", 0.4997, 0.1813, 0.5261], ["O", "2a", 0.5051, 0.2175, 0.7663], ["O", "2a", 0.5127, 0.4567, 0.8789], ["O", "2a", 0.5252, 0.2309, 0.0158], ["O", "2a", 0.6677, 0.4937, 0.2055], ["O", "2a", 0.7014, 0.0652, 0.4065], ["O", "2a", 0.7675, 0.0117, 0.6615], ["O", "2a", 0.8429, 0.2591, 0.5956], ["O", "2a", 0.848, 0.2539, 0.256], ["O", "2a", 0.9558, 0.461, 0.4285], ["O", "2a", 0.9913, 0.4677, 0.1909]], "relaxed_in": "r²SCAN", "starting_structure": "a measured one from the Crystallography Open Database"}, "ground_state": {"method": "r²SCAN", "program": "our DFT code", "energy_above_hull_meV_per_atom": 0, "magnetic_order": "none"}, "notes_on_the_results": {"notes": ["The highest energy at which Cs 5p holds most of the states is −5.41 eV, with no empty range between that and the next filled states.", "The rest of the states lies in shells that aren't named, such as most elements' outer s, or in no orbital, as between the atoms. At the conduction-band bottom it is so large that the named shells are a poor description. Most metals' empty p shells aren't projected on, so their neighbours' counts and shares take in part of that weight."]}, "run_times": {"this_property": ["Our DFT code, r²SCAN single point with density of states (48 atoms, 36 k-points, 288-point k-mesh for the density of states): 4.8 min on 16 vCPUs (AMD EPYC)."]}}